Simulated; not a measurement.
{"formula": "BaAg3Sn", "space_group": "Imma", "property": "orbital make-up of the electronic states", "method": {"name": "r²SCAN, with Löwdin's projections of the states", "program": "our DFT code", "known_error": "In our tests on 61 crystals, our DFT code and VASP agreed within 0.05 eV on a centre and 1 point on a share nine times in ten, but another choice of orbitals often changes a share by 10 to 60% of itself, and typically moves a centre by 0.1 eV, or by 0.3 for an early metal's d and 0.7 for a metal's p."}, "notes": ["Our DFT code projects the states on free atoms' orbitals, made orthogonal by Löwdin's method, and our own script averages over energy, so counts and shares are approximate.", "A shell's centre is the mean energy of the middle 80% of its filled states, over all its element's atoms, and its marks are the means around their 10% and 90% points. Its count includes its share of the bonds, so a formally empty shell has one too.", "Energies are from the Fermi level, and states are counted down to −12 eV, or −17 for Ba 5p, Sn 5s and Sn 5p. A shell may have gaps between its marks, so its centre is a mean and needn't be a level. Weight in a distant band can pull a mark far out, and the centre too.", "Densities of states are of both spins, and are converged to about 5%, except beside narrow peaks and in dips. Those at the Fermi level are averaged over about 0.1 eV, so beside a steep edge they take in its tail.", "The rest of the states lies in shells that aren't named, such as most elements' outer s, or in no orbital, as between the atoms. Most metals' empty p shells aren't projected on, so their neighbours' counts and shares take in part of that weight.", "The empty d shell of Ba is projected on for the shares, and not for the counts.", "The d shell of Ba is wide enough to take in part of the neighbours' states, so its weight at the Fermi level can be too high.", "These states are calculated without spin–orbit coupling, which would split Ba 5p and Sn 5p."], "caution": "The crystal's structure or ground state is in some doubt; see the notes after the results.", "values": {"filled_shells": {"Ba 5p": {"electrons_per_atom": 6.0, "centre_eV": -14.29, "lower_mark_eV": -14.4, "upper_mark_eV": -14.2}, "Ag 4d": {"electrons_per_atom": 9.9, "centre_eV": -5.06, "lower_mark_eV": -6.0, "upper_mark_eV": -4.2}, "Sn 5s": {"electrons_per_atom": 1.6, "centre_eV": -7.52, "lower_mark_eV": -8.9, "upper_mark_eV": -2.4}, "Sn 5p": {"electrons_per_atom": 3.6, "centre_eV": -2.34, "lower_mark_eV": -5.7, "upper_mark_eV": -0.6}}, "states_at_the_fermi_level_per_eV_per_atom": 0.37, "mean_states_per_eV_per_atom_in_ranges_from_the_fermi_level": {"−1.5 to 0 eV": 0.41, "−0.3 to 0 eV": 0.3, "0 to 0.3 eV": 0.47, "0 to 1.5 eV": 0.45}, "shares_at_the_fermi_level_percent": {"Ba 5d": 33, "Sn 5p": 22, "Ag 4d": 6, "Sn 5s": 4, "the rest": 36}, "states_at_the_fermi_level_per_eV_per_atom_of_its_element": {"Ba 5d": 0.61, "Ag 4d": 0.039, "Sn 5s": 0.065, "Sn 5p": 0.41}}, "structure": {"cell": {"a": 5.737, "b": 10.159, "c": 9.376}, "sites": [["Ba", "4e", 0, 0.25, 0.4522], ["Ag", "4e", 0, 0.25, 0.8397], ["Ag", "8g", 0.25, 0.5228, 0.25], ["Sn", "4a", 0, 0, 0]], "relaxed_in": "r²SCAN", "starting_structure": "a calculated one from the Alexandria database"}, "ground_state": {"method": "r²SCAN", "program": "our DFT code", "energy_above_hull_meV_per_atom": 99, "magnetic_order": "none"}, "notes_on_the_results": {"notes": ["Within 1.5 eV of the Fermi level the density of states, per eV and atom and averaged over about 0.1 eV, is highest (0.70) at −1.05 eV. It stays above half of that from −1.78 to −0.73 eV, which reaches beyond those 1.5 eV. Within 1.5 eV of the Fermi level it is lowest (0.28) at −0.25 eV.", "The remaining notes are on the crystal's structure and ground state.", "Another structure of this formula, one from Alexandria in space group I4mm, lies 38 meV per atom below the crystal."]}, "run_times": {"this_property": ["Our DFT code, r²SCAN single point with density of states, 2 runs (10 atoms, 7×7×7 k-mesh, 13×13×13 k-mesh for the density of states): 79 to 88 s each on 16 vCPUs (Intel Xeon).", "Of these, the runs added for the analysis of the shells (methods run: r²SCAN) used 23 vCPU-minutes.", "Of these, the runs added for the analysis of the Fermi level (methods run: r²SCAN) used 21 vCPU-minutes.", "A calculation may also rest on runs that weren't added for it."]}}